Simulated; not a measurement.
{"formula": "Mg2Zn4Ga3", "space_group": "P-1", "property": "plasma frequency and Fermi velocity", "method": {"name": "r²SCAN", "program": "The DFT code and BoltzTraP2 26.3.1", "known_error": "In our tests on 28 metals, its plasma frequencies missed the measured ones by 13% in the median and were mostly too high, most of all in the magnets Fe and FeSn, at 1.7 and 2.6 times the measured."}, "notes": ["BoltzTraP2 interpolated the bands from 1982 irreducible k-points. The sums over the Fermi surface are at 300 K, without spin–orbit coupling. The plasma frequency is Drude's, unscreened. All electrons are taken to have one mean free path λ, which isn't calculated. Correlations that make electrons heavier are left out.", "The remaining notes are on the crystal's structure and ground state.", "The crystal's structure is within 0.1 Å of space group C2/m."], "values": {"plasma_frequency_eV": 6.7, "rms_fermi_velocity_1e5_m_per_s": 10.4, "resistivity_times_mean_free_path_1e-16_ohm_m2": 12.2, "lowest_plasma_frequency_eV": 5.85, "highest_plasma_frequency_eV": 7.28, "resistivity_times_mean_free_path_along_best_axis_1e-16_ohm_m2": 10.7, "resistivity_times_mean_free_path_along_worst_axis_1e-16_ohm_m2": 15.0}, "structure": {"cell": {"a": 4.112, "b": 5.233, "c": 8.124, "alpha": 71.97, "beta": 75.51, "gamma": 66.99}, "sites": [["Mg", "2i", 0.4995, 0.2657, 0.7351], ["Zn", "2i", 0.215, 0.8556, 0.7133], ["Zn", "2i", 0.2655, 0.3794, 0.0896], ["Ga", "1a", 0, 0, 0], ["Ga", "2i", 0.1427, 0.278, 0.4393]], "relaxed_in": "r²SCAN", "starting_structure": "a calculated one from the Alexandria database"}, "ground_state": {"method": "r²SCAN", "program": "dft", "energy_above_hull_meV_per_atom": 59, "magnetic_order": "none"}, "notes_on_the_results": {"notes": ["The plasma frequency is 7.28 eV at 2° from a, 6.88 at 4° from the normal to the ac plane and 5.85 at 10° from the normal to the ab plane, with a root mean square of 6.70. On their own k-mesh, these sums have 0.27 states per eV and atom at the Fermi level.", "The resistivity times λ is 10.7 × 10⁻¹⁶ Ω m² at 3° from a, 11.6 at 6° from the normal to the ac plane and 15.0 at 14° from c, with a harmonic mean of 12.2."]}, "run_times": {"this_property": ["r²SCAN single point with band energies, 5 runs (9 atoms, 320 k-points): from 14 s (bands at 248 k-points) to 36 s (bands at 1,982 k-points) on 16 vCPUs (AMD EPYC), summing to 1.7 min.", "BoltzTraP2, band interpolation and Boltzmann transport, 3 runs (9 atoms, 6 bands): from 12 s (729 irreducible k-points) to 27 s (1,982 irreducible k-points) on 4 vCPUs (AMD EPYC), summing to 54 s.", "Together these used 31 vCPU-minutes."]}}